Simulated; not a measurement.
{"formula": "Ba2CuAlF9", "space_group": "P2_1", "property": "relaxed structure and formation energy", "method": {"name": "r²SCAN", "program": "dft", "known_error": "On oxides and halides in our tests, it missed measured formation enthalpies by 0.07 eV per atom and volumes by 1% on average. Its competing phases and elements may have used any of our builds. Put on one zero, their energies agreed within 0.13 meV per atom in nine of ten, but about one magnetic run in fifty ended in another state."}, "notes": ["The hull is built from a list of measured and predicted phases of these elements, in the same method. Most of those were relaxed by a learned potential and then loosely by DFT, which in a few left the potential's cell as it was.", "In our tests the cohesive energies of 22 transition metals missed by 0.4 eV per atom on average, and a compound carries its elements' errors in proportion.", "A label such as Ba1 counts that element's sites, in the structure's order.", "The formation energy is relative to bcc Ba, fcc Cu, fcc Al and F₂ molecules.", "Our list of phases has no other structure of this formula, so none was compared.", "The relaxed crystal is itself among the listed phases, one from the Materials Project.", "r²SCAN can choose the wrong magnetic order, or give one to a crystal that really has none."], "caution": "Some of these results are doubtful; see the notes after them.", "values": {"formation_energy_eV_per_atom": -3.582, "energy_above_hull_meV_per_atom": 18, "cohesive_energy_eV_per_atom": 5.08, "band_gap_eV": 1.07, "gap_is_direct": false, "least_direct_gap_eV": 1.12, "density_g_per_cm3": 4.91, "volume_Å3_per_atom": 13.96, "magnetic_order": "ferromagnetic", "kind_of_order_is_decided_in_this_method": false, "net_moment_μB_per_formula_unit": 1.0, "dimensions_of_bonding": 3, "is_polar": true, "nearest_neighbours_Å": {"Al–F": 1.75, "Cu–F": 1.87, "Ba–F": 2.63}, "neighbours": {"Ba1": "12 F at 2.63 to 3.28 Å", "Ba2": "12 F at 2.65 to 3.07 Å [1 more F at 3.59 Å]", "Cu": "6 F (5 at 1.87 to 2.03 and 1 at 2.59 Å) [CuF₆ octahedron, uneven bonds, angles 78 to 102°]", "Al": "6 F at 1.75 to 1.86 Å [AlF₆ octahedron, angles 86 to 94°]", "F1, F4 and F9": "1 Cu at 1.87 to 2.03 Å and 3 Ba at 2.63 to 3.20 Å", "F2 and F7": "1 Al at 1.86 Å, 1 Cu at 1.98 to 2.01 Å (Al–F–Cu 140 to 141°) and 2 Ba at 2.84 to 2.87 Å", "F3 and F8": "1 Al at 1.78 Å and 3 Ba at 2.75 to 3.07 Å", "F5": "1 Al at 1.82 Å, 1 Cu at 2.59 Å and 2 Ba at 2.75 and 2.76 Å", "F6": "1 Al at 1.75 Å and 3 Ba (1 at 2.69, 1 at 3.22 and 1 at 3.28 Å)"}, "shortest_distances_of_other_pairs_Å": {"Ba–Cu": 3.52, "Ba–Al": 3.59, "Cu–Al": 3.61}, "lowest_mixture_of_other_formulas": [{"formula": "Ba3Al2F12", "space_group": "Pnnm", "share_of_atoms": 0.654, "formation_energy_eV_per_atom": -4.107, "structure_is_from": "the Materials Project"}, {"formula": "Ba6Cu11F34", "space_group": "P-1", "share_of_atoms": 0.245, "formation_energy_eV_per_atom": -2.689, "structure_is_from": "the Materials Project"}, {"formula": "Ba2Cu5F14", "space_group": "C2/c", "share_of_atoms": 0.101, "formation_energy_eV_per_atom": -2.527, "structure_is_from": "the Materials Project"}], "energy_above_that_mixture_meV_per_atom": 18}, "structure": {"cell": {"a": 5.392, "b": 7.313, "c": 9.203, "beta": 90.46}, "sites": [["Ba", "2a", 0.2423, 0, 0.0565], ["Ba", "2a", 0.2497, 0.2256, 0.5838], ["Cu", "2a", 0.2497, 0.5163, 0.2327], ["Al", "2a", 0.2541, 0.7053, 0.6727], ["F", "2a", 0.0059, 0.6821, 0.1732], ["F", "2a", 0.0147, 0.8877, 0.6535], ["F", "2a", 0.0136, 0.5384, 0.6737], ["F", "2a", 0.2284, 0.3593, 0.0516], ["F", "2a", 0.25, 0.6976, 0.4749], ["F", "2a", 0.2632, 0.7262, 0.8621], ["F", "2a", 0.5061, 0.3868, 0.3482], ["F", "2a", 0.5062, 0.037, 0.3288], ["F", "2a", 0.5021, 0.1779, 0.8296]], "relaxed_in": "r²SCAN", "before_relaxation": {"source": "a calculated one from the Materials Project", "space_group": "P2_1", "cell": {"a": 5.494, "b": 7.446, "c": 9.418, "beta": 90.91}, "sites": [["Ba", "2a", 0.2382, 0, 0.055], ["Ba", "2a", 0.248, 0.2283, 0.5884], ["Cu", "2a", 0.247, 0.5089, 0.232], ["Al", "2a", 0.2693, 0.7039, 0.6766], ["F", "2a", 0.0156, 0.6825, 0.173], ["F", "2a", 0.0319, 0.8862, 0.659], ["F", "2a", 0.0347, 0.5375, 0.694], ["F", "2a", 0.1928, 0.356, 0.0521], ["F", "2a", 0.2424, 0.6887, 0.4818], ["F", "2a", 0.3097, 0.7345, 0.8618], ["F", "2a", 0.4915, 0.3815, 0.357], ["F", "2a", 0.4931, 0.0344, 0.33], ["F", "2a", 0.4953, 0.164, 0.8279]]}}, "notes_on_the_results": {"notes": ["DFT reaches this structure both by itself and after a learned potential has taken the relaxation's first steps. No distortion of lower symmetry was looked for, except any that an order of spins or orbitals brings, so the crystal may be unstable against one.", "Another state ties with parallel spins, which are shown by convention.", "The lowest orders that were compared lie within 1 meV per magnetic atom of each other, so in this method the crystal would order only below about 10 K, if at all, unless other pairs of spins couple more strongly.", "Through its 12 F, Ba1 shares faces with 4 Ba, edges with 6 Ba, 3 Cu and 2 Al, and corners with 1 Cu and 1 Al. Through its 12 F, Ba2 shares faces with 2 Cu and 2 Al, edges with 8 Ba, 1 Cu and 2 Al, and corners with 2 Ba. Through its 6 F, Cu shares faces with 2 Ba, edges with 4 Ba, and corners with 1 Ba and 3 Al. Through its 6 F, Al shares faces with 2 Ba, edges with 4 Ba, and corners with 1 Ba and 3 Cu.", "The magnetic order is undecided, since the lowest states are too close to rank with confidence.", "The gap depends on the order: in r²SCAN and on the same k-points, another state, with opposed spins and no net moment, has a gap that is 0.12 eV wider.", "The band gap is indirect, from Γ to a point near k = (0.5, 0.4, −0.5). Both edges of the gap belong to the minority spin. The least direct gap within one spin lies at a point near k = (0.42, 0.04, 0.09). Here k is in the reciprocal axes of the conventional cell.", "Without a U, the gap in r²SCAN of a compound with moments on an open d shell can be several times too narrow."]}, "run_times": {"relaxation_and_ground_state": ["The learned potential PET-MAD, first guess at the structure, which DFT may not use (26 atoms): 23 s on 4 vCPUs (AMD EPYC).", "r²SCAN single point, 14 runs (spin-polarised): from 15 s (26 atoms, 36 k-points, light settings) to 91 s (52 atoms, 60 k-points) on 16 vCPUs (AMD EPYC), summing to 6.8 min.", "r²SCAN single point, 2 runs (26 atoms): 28 s (36 k-points, light settings) and 51 s (24 k-points, spin-polarised) on 4 vCPUs (AMD EPYC).", "r²SCAN relaxation, 4 runs (26 atoms, spin-polarised): from 27 s (24 k-points, 6 steps) to 78 s (48 k-points, 9 steps) on 16 vCPUs (AMD EPYC), summing to 3.3 min.", "r²SCAN single point with band energies, 3 runs (26 atoms, 120 k-points, spin-polarised): from 49 s (bands at 15 k-points) to 85 s (bands at 71 k-points) on 16 vCPUs (AMD EPYC), summing to 3.3 min.", "Together these used 3.7 vCPU-hours."]}}